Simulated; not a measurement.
{"formula": "Ba3Pt2Zn4", "space_group": "C2/m", "property": "Bader charges", "method": {"name": "r²SCAN, with Bader's analysis of the density", "program": "our DFT code", "known_error": "In our tests on over 100 crystals, our DFT code's and VASP's mean charges of an element differed by 0.01 e in the median, and by about 0.3 e at most, in perchlorates, where our DFT code's match a calculation with all the electrons."}, "notes": ["Sites are numbered by element in the order of the structure's list, and are given only where an element's atoms differ by 0.05 e or more.", "A Bader charge is not an oxidation state: in a salt it's usually smaller, and in an alloy it also counts how the atoms share the space.", "Our own script averages the atoms' charges, and gives any maximum of the density on a bond between two like atoms of a non-metal or metalloid to those atoms.", "Electrons between the atoms, as in an electride, count as an atom's unless the density has a maximum there.", "The values leave out spin–orbit coupling."], "structure": {"cell": {"a": 11.877, "b": 4.388, "c": 9.701, "beta": 111.18}, "sites": [["Ba", "2a", 0, 0, 0], ["Ba", "4i", 0.3914, 0, 0.315], ["Pt", "4i", 0.3256, 0, 0.7039], ["Zn", "4i", 0.1633, 0, 0.4315], ["Zn", "4i", 0.2721, 0, 0.9377]], "relaxed_in": "r²SCAN", "starting_structure": "a calculated one from the Alexandria database"}, "values": {"mean_charges_e": {"Ba": 1.18, "Pt": -1.37, "Zn": -0.2}, "charges_of_unlike_sites_e": {"Zn1": 0.0, "Zn2": -0.4}, "mean_basin_volumes_Å3": {"Ba": 28.5, "Pt": 30.9, "Zn": 22.1}}, "ground_state": {"method": "r²SCAN", "program": "our DFT code", "energy_above_hull_meV_per_atom": 57, "magnetic_order": "none"}, "notes_on_the_results": {"notes": ["The remaining notes are on the crystal's structure and ground state.", "Another structure of this formula, one from Alexandria in space group C2/m too but with its atoms arranged differently, lies 20 meV per atom below the crystal."]}, "run_times": {"this_property": ["Our DFT code, r²SCAN single point with Bader charges (9 atoms, 400 k-points): 19 s on 16 vCPUs (AMD EPYC)."]}}